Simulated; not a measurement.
{"material": "La3Ru8B6", "space_group": "Fmmm (69)", "method": "Plane-wave PAW DFT in our DFT code, on a perfect, fully ordered crystal, which may really be disordered, or stable only at another pressure or temperature. The main method, r²SCAN, relaxed it at 0 K within its space group, and searched its primitive cell for a lower electronic or magnetic state. Its Fermi surface is in r²SCAN, PBEsol, LAK (the meta-GGA of Lebeda, Aschebrock and Kümmel), HSE06 and r²SCAN with spin–orbit coupling, all from that structure and any moments, with no further search. Spin–orbit coupling is left out unless it's named. The interpolated bands were cut into sheets at a row of energies, for a thermal mean at 295 K, and Chambers's formula was summed over the electrons' semiclassical orbits on them, without magnetic breakdown. Except in any section on phonons, the scattering isn't calculated. Every state is assumed to have either the same mean free path λ or the same relaxation time, whose size then cancels from the weak-field Hall coefficient. In r²SCAN, PBEsol, LAK, HSE06 and r²SCAN with spin–orbit coupling the sheets are the program's coarser ones, since the run with the usual ones failed. The Hall tensors for assumed scattering in r²SCAN, PBEsol, LAK, HSE06 and r²SCAN with spin–orbit coupling, at 295 K, and any bands' parts of them, come instead from further runs, in which our own code summed the weak-field limit of Chambers's formula over the sheets' triangles, with no orbits. Those sheets were cut at the usual accuracy.", "definitions": "The Hall tensor R is that of E = (R B) × J, and is negative for electrons. Its mean is a third of its trace. The Hall density is 1/|eR|, from that mean, and counts the carriers only for a single round pocket. ρλ is the resistivity times an equal path, and its mean is that of the mean conductivity. The Hall mobility is the size of the mean R over the mean resistivity, so in an anisotropic metal it mixes directions. It's left out where the anisotropy is extreme, or puts it above the mobility for every choice of axes. The ballistic conductance is per area of the named plane. x lies along a, y in the plane of a and b, and z at right angles to both.", "tests": "Our tests, as shares of a Hall tensor's largest component (or of 0.5e-10 m³/C, if that is more), for assumed scattering: in the main method, finer meshes and sheets moved about 4,000 metals' tensors at 0 K by a median 0.3%, about one in 100 by over 10%, and the worst by 56%. Our own sum over the triangles stands in for the orbits where the usual sheets failed, where ρλ differs over tenfold between directions, or where the tensors at 0 and 295 K lie very far apart. In PBEsol, VASP with BoltzTraP2 repeated 131 cells of up to 8 atoms within a median 2.5% for equal paths and 5% for equal times, though a tenth were over about 20% off, and the worst 73%. The finer settings moved the mean transverse magnetoresistance at 100 T nm by a median 0.3% of itself and up to 20%, where it's over 0.001%. HSE06's k-mesh is twice as coarse as the others', and neither it nor the phonons' meshes were tested.", "lab_check": "Our Hall coefficients missed their lab check, which was fixed beforehand for equal paths. In 15 nonmagnetic compounds at room temperature, two of them silicides and none an aluminide, the main method's differed from the measured ones by a median 59%, with one sign wrong, and 5 of 14 elements' signs were wrong too. For equal times the compounds' differed by 57%, with no sign wrong. With the phonons' own scattering they differed by 39%, with no sign wrong, in the 14 that gave a value. Most of the measurements are of films or were read off figures, and three doubtful ones were left out. Other studies of three of our worst misses, which we looked for only afterwards, differ from those used by up to tenfold and lie nearer to ours, so these figures may overstate our errors up to twofold.", "doubts": ["Some of these results are doubtful; see the notes after them."], "with_the_phonons'_scattering": "Its phonons weren't calculated, so its stability is unchecked too.", "Hall_coefficient_at_295_K_for_assumed_scattering_1e-10_m3_C": {"r²SCAN": {"equal_mean_free_paths": {"field along a": -0.678, "field along b": 1.99, "field along c": -0.56, "mean": 0.251}, "equal_relaxation_times": {"field along a": 1.57, "field along b": 2.19, "field along c": -2.08, "mean": 0.559}}, "PBEsol": {"equal_mean_free_paths": {"field along a": -0.155, "field along b": 3.11, "field along c": -0.578, "mean": 0.792}, "equal_relaxation_times": {"field along a": 1.7, "field along b": 2.45, "field along c": -2.13, "mean": 0.674}}, "LAK": {"equal_mean_free_paths": {"field along a": -1.25, "field along b": 1.09, "field along c": -0.484, "mean": -0.214}, "equal_relaxation_times": {"field along a": 0.618, "field along b": 1.83, "field along c": -1.97, "mean": 0.161}}, "HSE06": {"equal_mean_free_paths": {"field along a": -2.19, "field along b": 0.218, "field along c": -0.05, "mean": -0.673}, "equal_relaxation_times": {"field along a": 0.265, "field along b": 2.26, "field along c": -3.05, "mean": -0.173}}, "r²SCAN with spin–orbit coupling": {"equal_mean_free_paths": {"field along a": -0.983, "field along b": 1.91, "field along c": -0.801, "mean": 0.043}, "equal_relaxation_times": {"field along a": 1.29, "field along b": 2.49, "field along c": -1.67, "mean": 0.705}}}, "its_mean_for_equal_paths": {"sign": "The methods disagree on its sign.", "range_across_methods_1e-10_m3_C": 1.47, "as_percent_of_their_mean_size": 370.0, "equal_times_give_the_opposite_sign_in": ["LAK"]}, "from_that_mean": {"r²SCAN": {"sign": "as of holes", "Hall_density_1e22_per_cm3": 24.9, "Hall_density_per_atom": 3.5, "Hall_mobility_for_each_nm_of_path_cm2_V_s": 0.159}, "PBEsol": {"sign": "as of holes", "Hall_density_1e22_per_cm3": 7.88, "Hall_density_per_atom": 1.11, "Hall_mobility_for_each_nm_of_path_cm2_V_s": 0.514}, "HSE06": {"sign": "as of electrons", "Hall_density_1e22_per_cm3": 9.27, "Hall_density_per_atom": 1.3, "Hall_mobility_for_each_nm_of_path_cm2_V_s": 0.363}}, "by_band_in_r²SCAN_for_equal_paths": {"about": "The bands near the Fermi level, upwards in energy, but for those with next to no part. Two that a screw axis sticks together on a face of the zone count as one.", "bands": [{"percent_of_the_conductivity": 0.1, "part_of_the_mean_Hall_coefficient_1e-10_m3_C": 0.027}, {"percent_of_the_conductivity": 1.1, "part_of_the_mean_Hall_coefficient_1e-10_m3_C": 0.425}, {"percent_of_the_conductivity": 8.4, "part_of_the_mean_Hall_coefficient_1e-10_m3_C": 1.8}, {"percent_of_the_conductivity": 26.5, "part_of_the_mean_Hall_coefficient_1e-10_m3_C": 0.988}, {"percent_of_the_conductivity": 34.0, "part_of_the_mean_Hall_coefficient_1e-10_m3_C": -0.674}, {"percent_of_the_conductivity": 30.0, "part_of_the_mean_Hall_coefficient_1e-10_m3_C": -2.31}]}, "magnetoresistance": {"about": "The rise of the resistivity in a field, in % and to no finer than 0.001, for equal paths. It depends only on the field times the path. A mean is over fields and currents along x, y and z. These values have no lab check.", "transverse_mean": {"r²SCAN": {"100 T nm": 3.6, "1000 T nm": 66.0}, "PBEsol": {"100 T nm": 3.6, "1000 T nm": 65.0}, "LAK": {"100 T nm": 3.4, "1000 T nm": 68.0}, "HSE06": {"100 T nm": 3.0, "1000 T nm": 69.0}, "r²SCAN with spin–orbit coupling": {"100 T nm": 3.1, "1000 T nm": 63.0}}, "longitudinal_mean": {"r²SCAN": {"100 T nm": 1.4, "1000 T nm": 18.0}, "PBEsol": {"100 T nm": 1.4, "1000 T nm": 20.0}, "LAK": {"100 T nm": 1.2, "1000 T nm": 16.0}, "HSE06": {"100 T nm": 1.0, "1000 T nm": 16.0}, "r²SCAN with spin–orbit coupling": {"100 T nm": 1.1, "1000 T nm": 16.0}}, "in_r²SCAN_at_100_T_nm": {"field along x": {"current along x": 1.0, "current along y": 3.5, "current along z": 4.2}, "field along y": {"current along x": 2.9, "current along y": 1.4, "current along z": 3.7}, "field along z": {"current along x": 3.5, "current along y": 3.8, "current along z": 1.7}}}, "Fermi_surface": {"r²SCAN": {"rho_lambda_1e-16_ohm_m2": {"along a": 11.3, "along b": 19.7, "along c": 19.6, "mean": 15.7}, "mean_speed_1e5_m_s": 2.88, "ballistic_conductance_1e15_S_m2": {"(001)": 0.386, "(100)": 0.57, "(010)": 0.386, "(110)": 0.547, "(101)": 0.564, "(011)": 0.417, "(111)": 0.543}}, "PBEsol": {"rho_lambda_1e-16_ohm_m2": {"along a": 10.7, "along b": 19.1, "along c": 20.3, "mean": 15.4}, "mean_speed_1e5_m_s": 2.72, "ballistic_conductance_1e15_S_m2": {"(001)": 0.383, "(100)": 0.596, "(010)": 0.398, "(110)": 0.568, "(101)": 0.587, "(011)": 0.425, "(111)": 0.563}}, "LAK": {"rho_lambda_1e-16_ohm_m2": {"along a": 11.5, "along b": 20.1, "along c": 19.7, "mean": 16.0}, "mean_speed_1e5_m_s": 2.86, "ballistic_conductance_1e15_S_m2": {"(001)": 0.382, "(100)": 0.56, "(010)": 0.382, "(110)": 0.536, "(101)": 0.553, "(011)": 0.411, "(111)": 0.533}}, "HSE06": {"rho_lambda_1e-16_ohm_m2": {"along a": 14.0, "along b": 21.3, "along c": 23.0, "mean": 18.5}, "mean_speed_1e5_m_s": 3.71, "ballistic_conductance_1e15_S_m2": {"(001)": 0.318, "(100)": 0.464, "(010)": 0.347, "(110)": 0.453, "(101)": 0.462, "(011)": 0.373, "(111)": 0.453}}, "r²SCAN with spin–orbit coupling": {"rho_lambda_1e-16_ohm_m2": {"along a": 11.7, "along b": 20.6, "along c": 20.7, "mean": 16.4}, "mean_speed_1e5_m_s": 2.68, "ballistic_conductance_1e15_S_m2": {"(001)": 0.369, "(100)": 0.549, "(010)": 0.366, "(110)": 0.528, "(101)": 0.542, "(011)": 0.397, "(111)": 0.524}}}, "at_0_K": {"Hall_coefficient_1e-10_m3_C": {"r²SCAN": {"equal_mean_free_paths": {"field along a": -2.0, "field along b": 0.578, "field along c": -1.3, "mean": -0.909}, "equal_relaxation_times": {"field along a": 2.3, "field along b": 2.05, "field along c": -2.19, "mean": 0.72}}}, "largest_change_of_a_component_with_finer_meshes_and_sheets_in_r²SCAN": {"equal_mean_free_paths": {"1e-10_m3_C": 0.017, "percent_of_the_largest_component": 0.9}, "equal_relaxation_times": {"1e-10_m3_C": 0.018, "percent_of_the_largest_component": 0.8}}}, "copper_calculated_likewise": {"Hall_coefficient_at_295_K_1e-10_m3_C": {"with_the_phonons'_scattering": {"r²SCAN": -0.399, "PBEsol": -0.389, "RPBE": -0.477}, "equal_mean_free_paths": {"r²SCAN": -0.357, "PBEsol": -0.358, "LAK": -0.35, "HSE06": -0.375}, "equal_relaxation_times": {"r²SCAN": -0.452, "PBEsol": -0.453, "LAK": -0.444, "HSE06": -0.472}}, "transverse_magnetoresistance_at_100_T_nm_percent": {"r²SCAN": 0.027, "PBEsol": 0.027, "LAK": 0.027, "HSE06": 0.028}}, "structure_in_r²SCAN": {"conventional_cell": {"lengths_A": [5.5596, 9.784, 17.5447], "angles_deg": [90.0, 90.0, 90.0]}, "primitive_vectors_A": [[0.0, 4.892, 8.7724], [2.7798, 0.0, 8.7724], [2.7798, 4.892, 0.0]], "fractional_sites": [["La", 0.0, 0.0, 0.0], ["La", 0.1812, 0.1812, 0.8188], ["La", 0.8188, 0.8188, 0.1812], ["Ru", 0.25, 0.25, 0.25], ["Ru", 0.75, 0.75, 0.75], ["Ru", 0.4136, 0.4136, 0.5864], ["Ru", 0.5864, 0.5864, 0.4136], ["Ru", 0.0859, 0.0859, 0.4141], ["Ru", 0.4141, 0.4141, 0.0859], ["Ru", 0.9141, 0.9141, 0.5859], ["Ru", 0.5859, 0.5859, 0.9141], ["B", 0.3303, 0.6697, 0.3303], ["B", 0.6697, 0.3303, 0.6697], ["B", 0.4936, 0.1644, 0.8356], ["B", 0.1644, 0.4936, 0.5064], ["B", 0.8356, 0.5064, 0.4936], ["B", 0.5064, 0.8356, 0.1644]]}, "notes_on_the_results": {"doubts": ["In HSE06 the program warned of a possible lower state, with a gap or unpaired spins, though true metals can get that warning too. None was searched for.", "For a field along at least one axis, the Hall coefficient's sign depends on the scattering.", "In r²SCAN its bands' parts of the mean Hall coefficient for equal paths nearly cancel, so unequal scattering could change even its sign.", "In LAK the Hall tensor's terms change sharply with energy, which our row of energies may not resolve, so at 295 K it may be 10% off or more."]}, "run_times": ["r²SCAN relaxation of the crystal, with a search for lower electronic states, in our DFT code (17 atoms): 704 s on 32 vCPUs (AMD EPYC).", "r²SCAN Fermi sheets at 295 K, with their orbits in a magnetic field, in our DFT code, in which at least one calculation stopped for want of memory: 287 s on 16 vCPUs (AMD EPYC).", "r²SCAN Fermi sheets at 295 K, with their orbits in a magnetic field, in our DFT code (17 atoms): 499 s on 16 vCPUs (Intel Xeon).", "r²SCAN Fermi sheets at 0 K, with their orbits in a magnetic field, in our DFT code, 2 runs (17 atoms): 178 to 475 s each on 16 vCPUs (Intel Xeon).", "PBEsol Fermi sheets at 295 K, with their orbits in a magnetic field, in our DFT code, in which at least one calculation stopped for want of memory: 210 s on 16 vCPUs (AMD EPYC).", "PBEsol Fermi sheets at 295 K, with their orbits in a magnetic field, in our DFT code (17 atoms): 223 s on 16 vCPUs (Intel Xeon).", "LAK Fermi sheets at 295 K, with their orbits in a magnetic field, in our DFT code, in which at least one calculation stopped for want of memory: 236 s on 16 vCPUs (AMD EPYC).", "LAK Fermi sheets at 295 K, with their orbits in a magnetic field, in our DFT code (17 atoms): 129 s on 16 vCPUs (AMD EPYC).", "HSE06 Fermi sheets at 295 K, with their orbits in a magnetic field, in our DFT code, in which at least one calculation stopped for want of memory: 820 s on 16 vCPUs (AMD EPYC).", "HSE06 Fermi sheets at 295 K, with their orbits in a magnetic field, in our DFT code (17 atoms): 163 s on 16 vCPUs (AMD EPYC).", "r²SCAN with spin–orbit coupling Fermi sheets at 295 K, with their orbits in a magnetic field, in our DFT code, in which at least one calculation stopped for want of memory: 582 s on 16 vCPUs (AMD EPYC).", "r²SCAN with spin–orbit coupling Fermi sheets at 295 K, with their orbits in a magnetic field, in our DFT code (17 atoms): 249 s on 16 vCPUs (AMD EPYC).", "r²SCAN Fermi sheets at 295 K, for the sum over their triangles, in our DFT code (17 atoms): 2,421 s on 16 vCPUs (Intel Xeon).", "PBEsol Fermi sheets at 295 K, for the sum over their triangles, in our DFT code (17 atoms): 994 s on 16 vCPUs (AMD EPYC).", "LAK Fermi sheets at 295 K, for the sum over their triangles, in our DFT code (17 atoms): 1,107 s on 16 vCPUs (AMD EPYC).", "HSE06 Fermi sheets at 295 K, for the sum over their triangles, in our DFT code (17 atoms): 1,793 s on 16 vCPUs (AMD EPYC).", "r²SCAN with spin–orbit coupling Fermi sheets at 295 K, for the sum over their triangles, in our DFT code, in which at least one calculation stopped for want of memory: 358 s on 16 vCPUs (AMD EPYC).", "r²SCAN with spin–orbit coupling Fermi sheets at 295 K, for the sum over their triangles, in our DFT code (17 atoms): 3,049 s on 32 vCPUs (AMD EPYC)."]}